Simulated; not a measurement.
{"formula": "Y6PdCu5", "space_group": "Cmmm", "property": "orbital make-up of the electronic states", "method": {"name": "r²SCAN, with Löwdin's projections of the states", "program": "our DFT code", "known_error": "In our tests on 61 crystals, our DFT code and VASP agreed within 0.05 eV on a centre and 1 point on a share nine times in ten, but another choice of orbitals often changes a share by 10 to 60% of itself, and typically moves a centre by 0.1 eV, or by 0.3 for an early metal's d and 0.7 for a metal's p."}, "notes": ["Our DFT code projects the states on free atoms' orbitals, made orthogonal by Löwdin's method, and our own script averages over energy, so counts and shares are approximate.", "A shell's centre is the mean energy of the middle 80% of its filled states, over all its element's atoms, and its marks are the means around their 10% and 90% points. Its count includes its share of the bonds, so a formally empty shell has one too.", "Energies are from the Fermi level, and states are counted down to −12 eV, or −17 for Y 4d. A shell may have gaps between its marks, so its centre is a mean and needn't be a level. Weight in a distant band can pull a mark far out, and the centre too.", "Densities of states are of both spins, and are converged to about 5%, except beside narrow peaks and in dips. Those at the Fermi level are averaged over about 0.1 eV, so beside a steep edge they take in its tail.", "The rest of the states lies in shells that aren't named, such as most elements' outer s, or in no orbital, as between the atoms. Most metals' empty p shells aren't projected on, so their neighbours' counts and shares take in part of that weight.", "The d shell of Y is wide enough to take in part of the neighbours' states, so its weight in the filled states and at the Fermi level can be too high."], "structure": {"cell": {"a": 4.906, "b": 14.72, "c": 6.946}, "sites": [["Y", "4k", 0, 0, 0.2507], ["Y", "8n", 0, 0.333, 0.2509], ["Pd", "2b", 0.5, 0, 0], ["Cu", "2c", 0.5, 0, 0.5], ["Cu", "4i", 0, 0.1695, 0], ["Cu", "4j", 0, 0.1649, 0.5]], "relaxed_in": "r²SCAN", "starting_structure": "a calculated one from the Alexandria database"}, "values": {"filled_shells": {"Y 4d": {"electrons_per_atom": 2.2, "centre_eV": -2.02, "lower_mark_eV": -4.0, "upper_mark_eV": -0.3}, "Pd 4d": {"electrons_per_atom": 9.3, "centre_eV": -3.46, "lower_mark_eV": -4.0, "upper_mark_eV": -2.6}, "Cu 3d": {"electrons_per_atom": 9.7, "centre_eV": -3.12, "lower_mark_eV": -3.5, "upper_mark_eV": -2.6}}, "states_at_the_fermi_level_per_eV_per_atom": 0.58, "mean_states_per_eV_per_atom_in_ranges_from_the_fermi_level": {"−1.5 to 0 eV": 0.56, "−0.3 to 0 eV": 0.67, "0 to 0.3 eV": 0.56, "0 to 1.5 eV": 0.74}, "shares_at_the_fermi_level_percent": {"Y 4d": 63, "Cu 3d": 7, "Pd 4d": 2, "the rest": 27}, "states_at_the_fermi_level_per_eV_per_atom_of_its_element": {"Y 4d": 0.73, "Pd 4d": 0.16, "Cu 3d": 0.1}}, "ground_state": {"method": "r²SCAN", "program": "our DFT code", "energy_above_hull_meV_per_atom": 26, "magnetic_order": "none"}, "notes_on_the_results": {"notes": ["Within 1.5 eV of the Fermi level the density of states, per eV and atom and averaged over about 0.1 eV, is highest (1.44) at +0.75 eV. It stays above half of that from +0.53 to +1.13 eV. Within 1.5 eV of the Fermi level it is lowest (0.13) at +1.35 eV."]}, "run_times": {"this_property": ["Our DFT code, r²SCAN single point with density of states (12 atoms, 320 k-points, 1,960-point k-mesh for the density of states): 69 s on 16 vCPUs (AMD EPYC)."]}}